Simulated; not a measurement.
{"formula": "Sc2ZrN2", "space_group": "R-3m", "property": "magnetic ground state among collinear orders", "method": {"name": "r²SCAN", "program": "dft", "known_error": "On metals with no moment on V to Ni or in an f shell in our tests, it told rightly whether a magnet has a net moment or is an antiferromagnet in 4 of 7, gave moments to 7 of 18 that have no magnetic order, and made weak magnets' moments several times too large. Its competing phases and elements may have used one too. Put on one zero, their energies agreed within 0.13 meV per atom in nine of ten, but about one magnetic run in fifty ended in another state."}, "notes": ["The moments are spins alone, and a site's is that within a sphere whose radius is about 0.4 of its atom's shortest bond."], "caution": "Some of these results are doubtful; see the notes after them.", "structure": {"cell": {"a": 3.234, "c": 23.942}, "sites": [["Sc", "6c", 0, 0, 0.2282], ["Zr", "3a", 0, 0, 0], ["N", "6c", 0, 0, 0.3898]], "relaxed_in": "r²SCAN", "starting_structure": "a calculated one from the Alexandria database"}, "values": {"magnetic_order": "antiferromagnetic", "kind_of_order_is_decided_in_this_method": true, "net_moment_μB_per_formula_unit": 0.0, "site_moments_μB": {"Sc": [0.12, -0.12]}, "list_of_orders": [{"order": "the ground state's order", "energy_meV_per_magnetic_atom": -32}, {"order": "parallel spins", "energy_meV_per_magnetic_atom": 0}]}, "ground_state": {"method": "r²SCAN", "program": "dft", "energy_above_hull_meV_per_atom": 65}, "notes_on_the_results": {"notes": ["By their coarse meshes of k-points, the list's energies can be several meV off.", "Spins are parallel out to 3.23 Å, and opposed in all of the Sc–Sc pairs at 3.49 Å and in all at 4.76 Å. The spins form alternating (001) layers, 3.0 to 5.0 Å apart. Only some starts reach its moments, and DFT often gives such a metal moments that the real one lacks, so this one's may not be real.", "This is the lowest state found from seven collinear starts. The list's distances and energies, per Sc, are from rougher runs with fewer k-points, on the structure relaxed from parallel spins. With the two compared states relaxed and with the full k-points, this state lies 34 meV per Sc below parallel spins. The list leaves out further states, from −26 up."]}}